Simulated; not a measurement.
{"material": "amorphous SiO₂/largely crystalline HfO₂ with an oxide layer of 75% Al and 25% Sn", "family": "dipole layers between amorphous silica and largely crystalline hafnia", "design": {"dopant": "Sn", "codopant": "Al", "share": 75}, "added_cations_1e14_per_cm2": {"Al": 5.44, "Sn": 1.81}, "method": "Learned potentials made this structure. NEP89 quenched the two films, and PET-MAD relaxed them, and then, with every mass set to 25 u, melted the middle of the stack at 5000 K, held it at 3200 K for 4.5 ps, cooled it to 1400 K in 9 ps and then to 100 K, and relaxed it. r²SCAN at 500 eV (PAW, Γ point, dipole correction) then relaxed it for up to 12 steps, towards 0.12 eV/Å. Atoms tagged 0 stayed where the potentials put them, and those tagged 2 moved as one body. The undoped stacks' and crystalline oxides' values were calculated beforehand in the DFT code, with the same PAW files. A threshold shift is the vacuum step of a blank, which is the same stack with a layer of HfO₂, less this stack's.", "check_against_measurements": "This method missed its check: for six elements, differences between mean shifts were 0.32 V off, where 0.25 was allowed and predicting no change gives 0.44. That supports a large change's direction, and not its size. The other quantities are unchecked. Measured with Al alone, in other stacks: +40 mV for each 10¹⁴/cm² (Suarez-Segovia et al., IEEE Electron Device Letters), and +0.12 V for 0.56 nm of its oxide (Zheng et al., IEEE Transactions on Electron Devices, 2022). No measured shift was compared for Sn.", "limits": "There is no silicon channel, gate metal or fixed charge, and the layer was put at the interface by hand. The potentials have no explicit long-range electrostatics. PET-MAD's energies favour large dipoles more than r²SCAN's do, so it probably exaggerates differences between layers. The slab's free faces can set its gap. The melt's height is fixed by an assumed volume for each oxide, which the added thickness mostly repeats.", "note": "This is one small glass. Its step scatters from glass to glass by 0.6 to 1.2 V, depending on the layer, so only the mean of many is a prediction. A state's shares are as the DFT code divides it among the atoms, and another division would give other shares.", "zero_of_the_shifts": "The blank only adds HfO₂ to HfO₂, which should shift nothing, yet its vacuum step lies 0.26 ± 0.05 V from that of the stack with no layer, for an unknown cause. So the zero of these shifts is unsure by about that much, and those from the blank were mostly more negative than the measured ones. This layer's mean shift is negative from the blank and positive from the stack with no layer, so the calculation doesn't show which way it moves a threshold.", "threshold_shift_of_all_cells_V": {"mean": -0.05, "standard_error": 0.076, "cells": 117, "mean_from_the_stack_with_no_layer": 0.253}, "left_out_of_the_mean_because": "the gap was under 0.2 eV", "r2SCAN": {"vacuum_step_hafnia_less_silica_eV": -1.239, "slab_gap_eV": 0.025, "highest_filled_state_shares": {"O": 0.96, "Si": 0.0, "Hf": 0.03, "Al": 0.0, "Sn": 0.01}, "lowest_empty_state_shares": {"O": 0.95, "Si": 0.0, "Hf": 0.03, "Al": 0.0, "Sn": 0.02}, "threshold_shift_V": 0.148, "largest_force_left_eV_per_angstrom": 0.094, "dopants": {"Al": {"effective_coordination_number": 4.16, "oxygen_bond_angstrom": 1.792, "share_of_its_oxygens_on_Si": 0.05, "share_of_its_oxygens_on_Hf": 0.91}, "Sn": {"effective_coordination_number": 3.43, "oxygen_bond_angstrom": 2.023, "share_of_its_oxygens_on_Si": 0.0, "share_of_its_oxygens_on_Hf": 1.0}}, "Si_O_Si_bridges": 46, "oxygens_on_one_Si": 4, "O_O_bonds": 0}, "structure_from_the_learned_potentials": {"cell_angstrom": [10.5, 10.5, 29.0], "elements": "O O O Si O O Si Si O O O O O O Si O O Si Si O O O Si O O Si Si Si Si O O O Si Si O O O O O O O O O Si O Si O O O O O O Si Si Si O Si O Si O Si O O Si O Si Si O O O O O O O Hf Hf O O O Hf O O O Hf O Hf Hf O O O O Hf O Hf O O Hf O Hf O Hf O O Hf O Hf O O O O O O Hf O O O O Hf Hf Hf O O O O O Hf O Hf O O O Hf Hf Hf O O Hf O Hf O O O O O O O O Al Al Al O O Sn O Al O O O Al Al O O O Sn O", "tags": "010101000100110001111001111100000010100001110011001100111000000011110011212111122111122221111111211112222122122221112211222111121211211221221121111111111111111111111", "positions_angstrom": [[1.491, 1.993, 8.874], [2.239, 4.2, 10.414], [9.067, 2.102, 5.368], [5.063, 9.127, 11.432], [9.126, 8.83, 7.526], [2.637, 6.108, 12.231], [10.117, 4.784, 8.25], [3.852, 3.66, 6.537], [1.049, 8.034, 7.592], [5.328, 8.515, 9.95], [8.272, 7.332, 5.525], [5.706, 0.946, 8.095], [7.296, 2.177, 9.806], [0.328, 10.109, 9.118], [5.2, 6.271, 7.152], [8.322, 10.027, 5.33], [3.523, 3.583, 8.097], [0.663, 0.999, 9.847], [2.008, 4.648, 11.985], [0.397, 4.587, 12.246], [8.81, 8.922, 11.815], [2.605, 4.09, 5.625], [10.39, 8.672, 8.528], [1.496, 0.733, 11.205], [8.9, 6.272, 11.629], [8.476, 2.204, 10.934], [7.776, 10.086, 11.459], [9.577, 4.838, 11.367], [1.323, 4.971, 5.999], [8.034, 4.657, 5.722], [4.728, 7.453, 6.146], [4.507, 6.543, 8.599], [7.152, 0.854, 8.846], [3.943, 8.838, 6.442], [2.767, 7.855, 10.346], [4.949, 4.838, 6.447], [10.02, 4.734, 9.818], [9.481, 3.463, 7.546], [6.614, 1.457, 5.649], [8.233, 0.871, 7.627], [0.058, 4.29, 5.26], [7.589, 10.146, 9.825], [2.326, 2.46, 16.017], [3.98, 7.933, 9.263], [1.112, 4.947, 7.627], [1.286, 8.006, 5.98], [9.856, 1.861, 10.204], [3.601, 2.099, 10.465], [4.82, 10.1, 6.015], [6.773, 6.34, 7.413], [8.465, 3.67, 11.632], [9.86, 7.72, 9.685], [9.26, 3.594, 5.928], [5.319, 1.043, 6.505], [2.724, 2.996, 9.409], [0.612, 7.609, 11.878], [3.074, 0.973, 11.564], [9.29, 6.03, 7.61], [9.034, 8.709, 5.901], [0.013, 8.662, 5.252], [8.076, 6.075, 6.529], [2.578, 8.879, 5.591], [1.52, 6.485, 5.502], [8.101, 0.973, 6.004], [6.325, 9.882, 12.069], [2.235, 7.648, 11.913], [9.657, 7.668, 11.28], [1.172, 5.529, 15.031], [3.565, 8.89, 8.02], [4.25, 2.17, 6.109], [3.904, 10.181, 11.147], [8.25, 1.033, 12.022], [6.911, 5.381, 23.042], [7.54, 2.216, 18.22], [4.199, 5.618, 23.142], [1.846, 7.82, 18.278], [8.106, 7.294, 18.775], [3.39, 9.591, 21.059], [5.505, 3.373, 13.935], [4.316, 1.715, 23.181], [8.223, 0.266, 23.184], [0.219, 8.719, 17.692], [7.198, 4.37, 19.795], [9.476, 8.809, 19.224], [1.804, 1.648, 18.373], [6.981, 7.308, 22.356], [1.417, 3.574, 21.573], [5.278, 7.331, 23.575], [10.497, 3.498, 23.161], [2.458, 7.861, 16.165], [8.346, 10.367, 18.647], [2.925, 5.916, 15.779], [2.777, 3.791, 13.099], [6.202, 5.058, 15.267], [8.303, 1.377, 20.847], [5.667, 10.43, 19.748], [9.574, 9.088, 22.977], [0.168, 7.13, 19.759], [3.876, 5.582, 19.474], [5.13, 7.362, 19.205], [6.436, 0.438, 18.025], [8.04, 8.066, 23.748], [8.326, 6.191, 21.211], [9.189, 5.118, 22.736], [5.706, 1.965, 21.748], [3.358, 2.786, 17.855], [2.73, 2.124, 22.1], [4.91, 5.405, 21.327], [6.253, 8.95, 17.218], [2.345, 5.03, 22.579], [2.994, 0.007, 23.341], [8.498, 9.022, 21.267], [6.401, 3.886, 21.594], [4.886, 3.926, 18.701], [2.733, 5.9, 17.776], [4.581, 10.058, 15.142], [10.272, 6.778, 23.222], [4.189, 8.945, 22.811], [3.647, 2.701, 14.47], [2.78, 9.379, 14.933], [4.646, 3.665, 23.656], [5.507, 0.026, 23.302], [8.034, 3.305, 22.64], [4.736, 1.483, 17.547], [2.633, 6.96, 20.226], [9.303, 5.496, 19.436], [2.581, 4.01, 19.893], [9.401, 1.81, 22.518], [9.974, 1.459, 17.169], [0.222, 0.36, 23.129], [2.427, 8.7, 13.099], [9.671, 1.536, 19.256], [6.843, 0.125, 21.676], [9.803, 5.053, 15.59], [3.194, 9.154, 18.507], [2.892, 7.358, 23.037], [1.703, 0.228, 21.608], [6.848, 3.495, 16.346], [1.309, 6.836, 21.83], [5.814, 8.779, 21.408], [0.388, 1.888, 21.08], [0.077, 5.13, 21.209], [0.851, 8.804, 21.944], [0.262, 10.309, 19.947], [1.424, 0.039, 15.564], [9.496, 3.166, 15.126], [3.294, 1.216, 13.128], [6.226, 9.534, 15.498], [6.503, 7.341, 18.043], [1.176, 1.257, 16.751], [6.779, 8.36, 14.406], [6.318, 5.723, 17.302], [5.681, 4.23, 12.03], [9.776, 3.52, 19.378], [6.582, 3.948, 18.126], [4.07, 4.188, 15.976], [9.734, 5.378, 17.476], [4.669, 6.568, 14.934], [5.679, 7.31, 13.648], [4.481, 9.03, 19.713], [7.146, 0.529, 15.917], [4.7, 7.902, 12.363], [6.302, 5.744, 13.161], [8.31, 2.092, 16.231], [8.067, 5.704, 15.03]]}, "structure_after_r2SCAN": {"cell_angstrom": [10.5, 10.5, 29.0], "elements": "O O O Si O O Si Si O O O O O O Si O O Si Si O O O Si O O Si Si Si Si O O O Si Si O O O O O O O O O Si O Si O O O O O O Si Si Si O Si O Si O Si O O Si O Si Si O O O O O O O Hf Hf O O O Hf O O O Hf O Hf Hf O O O O Hf O Hf O O Hf O Hf O Hf O O Hf O Hf O O O O O O Hf O O O O Hf Hf Hf O O O O O Hf O Hf O O O Hf Hf Hf O O Hf O Hf O O O O O O O O Al Al Al O O Sn O Al O O O Al Al O O O Sn O", "tags": "010101000100110001111001111100000010100001110011001100111000000011110011212111122111122221111111211112222122122221112211222111121211211221221121111111111111111111111", "positions_angstrom": [[1.491, 1.993, 8.874], [2.286, 4.07, 10.474], [9.067, 2.102, 5.368], [5.132, 9.018, 11.421], [9.126, 8.83, 7.526], [2.62, 6.022, 12.221], [10.117, 4.784, 8.25], [3.852, 3.66, 6.537], [1.049, 8.034, 7.592], [5.377, 8.499, 9.905], [8.272, 7.332, 5.525], [5.706, 0.946, 8.095], [7.321, 2.176, 9.81], [0.328, 10.102, 9.136], [5.2, 6.271, 7.152], [8.322, 10.027, 5.33], [3.523, 3.583, 8.097], [0.689, 0.986, 9.853], [2.037, 4.543, 12.019], [0.416, 4.494, 12.283], [8.814, 8.906, 11.796], [2.605, 4.09, 5.625], [10.39, 8.672, 8.528], [1.559, 0.711, 11.19], [8.983, 6.252, 11.662], [8.503, 2.179, 10.935], [7.777, 10.073, 11.457], [9.619, 4.805, 11.372], [1.323, 4.971, 5.999], [8.034, 4.657, 5.722], [4.728, 7.453, 6.146], [4.507, 6.543, 8.599], [7.152, 0.854, 8.846], [3.943, 8.838, 6.442], [2.802, 7.778, 10.337], [4.949, 4.838, 6.447], [10.066, 4.722, 9.829], [9.481, 3.463, 7.546], [6.614, 1.457, 5.649], [8.233, 0.871, 7.627], [0.058, 4.29, 5.26], [7.59, 10.148, 9.828], [2.592, 2.257, 16.059], [4.005, 7.931, 9.248], [1.112, 4.947, 7.627], [1.286, 8.006, 5.98], [9.896, 1.851, 10.245], [3.684, 1.975, 10.368], [4.82, 10.1, 6.015], [6.773, 6.34, 7.413], [8.476, 3.656, 11.628], [9.905, 7.703, 9.696], [9.26, 3.594, 5.928], [5.319, 1.043, 6.505], [2.763, 2.932, 9.393], [0.65, 7.674, 11.911], [3.156, 0.876, 11.488], [9.29, 6.03, 7.61], [9.034, 8.709, 5.901], [0.013, 8.662, 5.252], [8.076, 6.075, 6.529], [2.578, 8.879, 5.591], [1.52, 6.485, 5.502], [8.101, 0.973, 6.004], [6.325, 9.875, 12.071], [2.261, 7.563, 11.88], [9.697, 7.666, 11.287], [1.318, 5.265, 15.205], [3.565, 8.89, 8.02], [4.25, 2.17, 6.109], [3.907, 10.017, 11.158], [8.251, 1.02, 12.029], [7.262, 5.079, 23.001], [7.837, 1.98, 18.142], [4.55, 5.316, 23.101], [2.187, 7.584, 18.265], [8.398, 7.004, 18.668], [3.736, 9.3, 21.012], [5.62, 3.199, 13.813], [4.666, 1.413, 23.14], [8.574, -0.036, 23.143], [0.583, 8.629, 17.734], [7.544, 4.098, 19.735], [9.724, 8.506, 19.214], [1.988, 1.346, 18.361], [7.331, 7.006, 22.314], [1.767, 3.272, 21.532], [5.628, 7.029, 23.534], [10.847, 3.196, 23.12], [2.646, 7.628, 16.167], [8.69, 10.099, 18.58], [3.144, 5.691, 15.768], [2.816, 3.729, 13.17], [6.333, 4.805, 15.209], [8.672, 1.087, 20.779], [6.057, 10.134, 19.718], [9.924, 8.786, 22.936], [0.442, 6.788, 19.559], [4.222, 5.3, 19.44], [5.468, 7.08, 19.178], [6.741, 0.187, 17.98], [8.39, 7.764, 23.707], [8.677, 5.889, 21.17], [9.54, 4.816, 22.695], [6.057, 1.663, 21.707], [3.615, 2.501, 17.909], [3.08, 1.822, 22.059], [5.26, 5.103, 21.286], [6.542, 8.694, 17.166], [2.695, 4.728, 22.538], [3.344, -0.295, 23.3], [8.849, 8.72, 21.226], [6.752, 3.584, 21.553], [5.209, 3.681, 18.623], [3.068, 5.675, 17.756], [4.807, 9.803, 15.122], [10.623, 6.476, 23.18], [4.539, 8.643, 22.77], [3.777, 2.554, 14.404], [3.008, 9.137, 14.918], [4.997, 3.363, 23.615], [5.858, -0.276, 23.261], [8.385, 3.003, 22.599], [4.991, 1.192, 17.623], [2.93, 6.67, 20.172], [9.554, 5.21, 19.415], [2.929, 3.683, 19.804], [9.751, 1.508, 22.477], [10.228, 1.279, 17.07], [0.572, 0.058, 23.088], [2.639, 8.532, 13.088], [10.04, 1.221, 19.171], [7.194, -0.177, 21.635], [9.947, 4.698, 15.507], [3.584, 8.867, 18.488], [3.243, 7.056, 22.996], [2.053, -0.074, 21.567], [7.069, 3.234, 16.241], [1.659, 6.534, 21.789], [6.164, 8.477, 21.367], [0.717, 1.602, 20.995], [0.409, 4.815, 21.141], [1.201, 8.502, 21.903], [0.581, 9.981, 19.909], [1.677, -0.154, 15.498], [9.655, 2.865, 14.901], [3.441, 1.152, 13.04], [6.458, 9.308, 15.448], [6.779, 7.082, 17.955], [1.429, 1.039, 16.691], [7.007, 8.182, 14.31], [6.542, 5.486, 17.214], [5.79, 4.136, 11.957], [10.204, 3.267, 19.28], [6.91, 3.716, 18.041], [4.32, 3.995, 15.92], [9.518, 4.717, 17.415], [4.856, 6.385, 14.874], [5.889, 7.13, 13.592], [4.871, 8.748, 19.713], [7.397, 0.277, 15.867], [4.934, 7.705, 12.289], [6.546, 5.544, 13.165], [8.539, 1.851, 16.145], [8.252, 5.514, 15.032]]}, "run_times": ["melt and quench of 2 cells with the learned potential PET-MAD, 64 runs (165 atoms): 2,051 to 6,573 s each on 4 vCPUs (AMD EPYC, Intel Xeon).", "r²SCAN relaxation, 127 runs (165 atoms): 98 to 1,062 s each on 16 vCPUs (AMD EPYC, Intel Xeon).", "HSE06 single point, 3 runs (165 atoms): 389 to 684 s each on 16 vCPUs (AMD EPYC)."]}